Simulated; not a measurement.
{"title": "Selective deposition: binding and first reactions of Hf(OtBu)₄ [tetrakis(tert-butoxo)hafnium] on bare Cu(111)", "notation": "A star marks what is bound to the surface. OtBu is tert-butoxo.", "series": [{"series": "Selective deposition: Hf(OtBu)₄ [tetrakis(tert-butoxo)hafnium] on each surface", "what_changes": "the surface"}, {"series": "Selective deposition: each precursor on bare Cu(111)", "what_changes": "the precursor"}], "method": {"slab": "The slab was cut from the bulk crystal, with 4 atomic layers. The lowest 2 are held at the bulk's places. Its pattern was then repeated in a wider cell. For this record DFT relaxed all but the 54 held atoms of the slab's 108 (Cu₁₀₈), in a periodic cell of 13.08 by 13.08 Å at 120° (1.48 nm²) that is 30 Å high.", "dft": "Plane-wave PAW DFT, with a cutoff of 540 eV (around which the plane waves fade out), a 3×3 mesh of k-points shifted from Γ by 0.5 and 0.5 of a step, Gaussian smearing of 0.2 eV and a dipole correction. Each gas is one molecule in a box, at the same cutoff. Structures were converged on r²SCAN+rVV10's own forces, to 0.03 eV/Å unless a doubt says otherwise, by our optimiser, in which a learned potential only chooses the next point. Each energy is then a single point with a search for lower electronic states, magnetic ones included. The values in optB88-vdW, rev-vdW-DF2 and RPBE are such single points on r²SCAN+rVV10's structures, and not those methods' own minima or saddles. RPBE has no dispersion term, so can put a state that dispersion binds, as it does a large adsorbed molecule, far too high.", "search_for_poses": "Poses of the whole molecule were proposed by the learned potential PET-MAD-S 1.6.0 and another learned potential, from 240 starts and by brief heating. DFT relaxed 6 of the lowest. The bound state is the lowest that stayed whole, of those and of the reactions' own starts, and a lower one may exist.", "search_for_reactions": "The sorts of reaction were chosen by rule, from the molecule's groups and the face's sites. Each was searched with the potential PET-MAD (PET-MAD-S 1.6, learned from r²SCAN without spin), with D3(BJ) added, from many docked starts at a few sites of each kind and from the lowest poses, by climbing from half-made bonds and by driving them. DFT followed the likeliest paths of the likeliest sorts, going by their tops and by how firmly their products are held. A product is its own path's, and a lower one may lie at another site. A saddle has a negative curvature in DFT, and was followed down on both sides. No barrier was searched for between the gas, the bound state and a path's own start. A lower path, or another reaction altogether, may exist.", "warnings": "The optimiser's points go through the program's interface for dynamics, which can warn of a trajectory's energy whenever the search jumps to an unrelated structure. A real change of electronic state at a given structure shows against its single point, and is then listed as a doubt.", "states": "All of these are r²SCAN+rVV10's, unless a key names another method. An atom's number is its place in the cell, and a bonded neighbour is any atom within about 1.3 times the sum of the covalent radii, which at a saddle can be a mere contact. Energies count from the surface before the step, with any arriving gas far away. An imaginary wavenumber is from DFT's curvature along a direction that the optimiser's model gave, so its size is a lower limit. Where a molecule has no bound empty level, its LUMO is a state of its box. A d band's centre is taken from 10 eV below the Fermi level to 5 eV above. The dipole is the whole cell's, and is positive where its positive end is on top. Lists of vibrations hold the other atoms still, and so can give a smaller imaginary one. Positions are those of the molecule and the atoms that hold it, with the vacuum along +z."}, "known_errors": ["This method's transition states missed our check against measurements: r²SCAN+rVV10 put 18 of 19, mostly of small molecules on silicon and metals, lower against the gas than experiments do, and was off by 0.38 eV on average (76% of their mean size, or 3.7 decades in a rate at 250 °C), and rev-vdW-DF2 by 0.30 eV (59%). A second check judged r²SCAN+rVV10's mean errors by pass marks that we fixed beforehand. Its measurements are mostly of small molecules, and its desorptions mostly of weakly bound ones, near 200 K. The 55 free-energy barriers to desorption from metals were 22% off, mostly too high, which passes, but is no better than guessing one value for all (rev-vdW-DF2 was 30% off, mostly too low, and misses). Without Au and Ag r²SCAN+rVV10's error is 32%, which would miss. The 31 on bare oxides and graphite were 18% off, which passes (rev-vdW-DF2 was 29% off, and misses). The 20 prefactors of desorption were 1.5 decades off, mostly too high, which only just passes, but is no better than guessing one value for all. The 16 free-energy barriers to a first reaction on metals were 26% off, mostly too low, which misses (rev-vdW-DF2 was 26% off, mostly too low, and misses). The 14 free-energy barriers to a layer's decomposition on metals were 51% off, mostly too high, which misses, and is no better than guessing one value for all (rev-vdW-DF2 was 50% off, and misses). The worst was four times too high, in a perfect layer that left its fragments no free site, and 3 more layers gave no value. The 10 chances that a precursor reacts at a collision were 4.2 decades off, too high in 8, which misses, and is no better than guessing one value for all (rev-vdW-DF2 was 4.0 decades off, too high in 8, and misses). About half of those references are our estimates from the dose that saturates a face, whereas the calculation is for its best site. The 12 chances that H₂ or CH₄ reacts at a collision with a metal were 1.6 decades off, too high in 12, which passes (rev-vdW-DF2 was 1.0 decades off, too high in 10, and passes). The 43 full layers' densities were 27% off, which misses. On metals the outcome was right for 42 of 43 molecules that react on heating, and 18 of 27 that leave whole, which misses. Another 5 of its slowest cases hadn't ended. No rate was checked for a precursor of Mo, Ru or Hf, on a native oxide, or for any precursor on a layer.", "In r²SCAN+rVV10, 39 bound states moved by 0.02 eV on average (1% of the binding), and by 0.2 eV at most. The tops of 34 fastest reactions moved by 0.11 eV (11% of the barrier): four were lower by 0.1 to 0.5 eV, and three were higher, the worst by 0.8 and 1.2 eV. Once a slower reaction's top fell by 0.5 eV, which made it the fastest. Both searches share their potentials and their rules for sites, so they can miss the same path.", "Outside the rates, energies are electronic ones, extrapolated to no smearing, with no zero-point, thermal or entropy terms and no spin–orbit coupling. They hold for this slab and coverage, and the slab's size wasn't varied for this case.", "The face is one ideal slab, without steps, defects or impurities other than any that its description names, and it carries one such molecule in each cell.", "These are calculated steps on ideal slabs, and no forecast of whether or where a film grows, even where the methods agree. A rule that we built on such steps called 22 of 50 published cases of selective deposition rightly (44%), where always saying “no selectivity” gets 25."], "binding": {"value": {"quantity": "adsorption energy, which is negative where it binds. With its sign turned it's the barrier to desorption, if none lies in the way of adsorption", "eV": {"r²SCAN+rVV10": -1.62, "optB88-vdW": -1.29, "rev-vdW-DF2": -0.87, "RPBE": 2.7}, "agreement": "The slab's 3 methods with dispersion agree on the sign, and span 0.75 eV, or 46% of r²SCAN+rVV10's value. RPBE, without dispersion, has the opposite sign to r²SCAN+rVV10."}, "relaxed_poses_above_the_lowest_in_r²SCAN+rVV10_eV": "0.00, 0.00, 0.08, 0.41, 0.42, 0.42. These are the relaxations' own energies, before any search for a lower magnetic state.", "held_by": "4 bonds between its Hf and the face's Cu and 2 bonds between its O and the face's Cu", "shortest_distances_Å": {"its Hf to the face's Cu": 2.94, "its O to the face's Cu": 2.05}, "its_most_stretched_bond": "Hf–O, by 10%", "states": {"the surface alone": {"bonded_neighbours_Å": {"Cu89": "9 Cu at 2.50 to 2.52", "Cu94": "9 Cu at 2.50 to 2.52"}, "bader_charges_e": {"Cu89": -0.03, "Cu94": -0.03}, "work_function_eV": 4.94, "d_band_centres_from_the_fermi_level_eV": {"Cu89": -2.64, "Cu94": -2.64}, "dipole_e_Å": 0.01}, "the free molecule": {"bonded_neighbours_Å": {"Hf109": "O114 1.92, O156 1.92, O128 1.92, O142 1.92"}, "bader_charges_e": {"Hf109": 2.64}, "homo_lumo_gap_eV": {"r²SCAN+rVV10": 5.77}}, "the bound molecule": {"bonded_neighbours_Å": {"Cu89": "9 Cu at 2.47 to 2.53, Hf109 2.94", "Cu94": "9 Cu at 2.47 to 2.53, Hf109 2.94", "Hf109": "O114 1.92, O142 1.92, O128 2.11, O156 2.11, Cu94 2.94, Cu89 2.94, Cu99 3.22, Cu93 3.23"}, "bader_charges_e": {"Cu89": -0.2, "Cu94": -0.2, "Hf109": 2.55, "sum over the atoms from the gas": -0.1}, "work_function_eV": 3.75, "dipole_e_Å": 0.99}}, "vibrations": {"method": "r²SCAN+rVV10, harmonic, with imaginary wavenumbers written as negative", "moving_atoms": "C16H36HfO4", "zero_point_energy_less_the_reactants_eV": -0.03, "wavenumbers_per_cm": [3144, 3143, 3129, 3128, 3127, 3127, 3117, 3116, 3108, 3108, 3106, 3106, 3102, 3102, 3099, 3099, 3081, 3080, 3075, 3074, 3052, 3050, 3045, 3044, 3036, 3036, 3023, 3022, 2998, 2997, 2994, 2993, 2876, 2874, 2866, 2864, 1504, 1502, 1501, 1496, 1485, 1485, 1484, 1481, 1480, 1480, 1470, 1469, 1468, 1466, 1466, 1463, 1455, 1453, 1446, 1444, 1442, 1442, 1429, 1427, 1403, 1402, 1391, 1389, 1376, 1375, 1373, 1371, 1361, 1359, 1349, 1348, 1247, 1247, 1247, 1246, 1239, 1237, 1232, 1231, 1195, 1183, 1164, 1163, 1039, 1039, 1038, 1038, 1037, 1036, 1031, 1012, 1011, 996, 952, 952, 927, 926, 912, 911, 909, 909, 908, 907, 897, 896, 890, 879, 794, 793, 768, 763, 536, 525, 524, 520, 478, 478, 471, 469, 466, 463, 459, 452, 403, 394, 366, 365, 361, 360, 353, 351, 310, 305, 290, 285, 272, 268, 266, 266, 263, 257, 248, 234, 219, 218, 213, 210, 207, 173, 168, 152, 150, 147, 134, 129, 119, 109, 91, 84, 83, 74, 72, 60, 58, 57, 46, 40, 30, 26, 21]}, "positions_Å": "Cu89 0.73 39.03 12.11; Cu93 0.73 36.51 12.37; Cu94 2.91 37.76 12.11; Cu99 2.90 40.27 12.38; Hf109 1.82 38.39 14.76; C110 -0.57 39.76 17.91; C111 -0.70 39.83 16.39; C112 -0.75 41.29 15.93; C113 -1.97 39.11 15.93; O114 0.43 39.20 15.80; H115 -1.44 40.23 18.38; H116 -0.52 38.72 18.25; H117 0.33 40.28 18.24; H118 0.10 41.84 16.33; H119 -1.66 41.77 16.28; H120 -0.72 41.34 14.84; H121 -2.00 39.06 14.84; H122 -2.86 39.64 16.28; H123 -2.00 38.09 16.33; C124 3.15 40.74 16.78; C125 3.41 41.18 15.34; C126 4.91 41.31 15.11; C127 2.73 42.52 15.10; O128 2.86 40.20 14.43; H129 3.62 39.77 16.97; H130 3.56 41.47 17.47; H131 2.08 40.64 16.96; H132 5.37 41.93 15.89; H133 5.39 40.33 15.09; H134 5.11 41.82 14.15; H135 3.06 42.97 14.15; H136 1.65 42.42 15.07; H137 3.00 43.24 15.88; C138 5.59 37.69 15.96; C139 4.33 36.96 16.41; C140 4.37 35.51 15.95; C141 4.19 37.03 17.93; O142 3.20 37.60 15.82; H143 6.48 37.16 16.30; H144 5.63 37.74 14.86; H145 5.62 38.70 16.36; H146 4.35 35.46 14.85; H147 3.52 34.95 16.34; H148 5.29 35.02 16.30; H149 5.05 36.55 18.41; H150 4.15 38.07 18.27; H151 3.28 36.52 18.26; C152 0.47 36.06 16.77; C153 0.22 35.61 15.33; C154 -1.27 35.48 15.10; C155 0.90 34.27 15.11; O156 0.78 36.59 14.42; H157 0.05 35.33 17.47; H158 1.54 36.16 16.97; H159 0.00 37.03 16.96; H160 -1.74 34.87 15.88; H161 -1.48 34.97 14.14; H162 -1.76 36.45 15.08; H163 0.63 33.55 15.89; H164 1.98 34.37 15.08; H165 0.57 33.82 14.16"}, "reactions": [{"sort": "scission of its Hf–OtBu bond", "equation": "Hf(OtBu)₄ → Hf(OtBu)₃* + OtBu*", "reacting_bonds": {"where_the_path's_search_began": "over one Cu atom", "bonds_to_break": ["Hf109–O114"], "pairs_that_the_search_drew_together": ["Hf109–Cu89", "O114–Cu89"]}, "outcome": "One saddle was found on the path. The product has a lower form, which a learned potential found and DFT relaxed, and the way to it wasn't calculated. The reaction energy is that form's.", "doubts": ["Some of these results are doubtful; see the notes after them."], "values": [{"quantity": "barrier, from the bound molecule to the highest saddle", "eV": {"r²SCAN+rVV10": 0.59, "optB88-vdW": 0.53, "rev-vdW-DF2": 0.52, "RPBE": 0.39}, "agreement": "The slab's 3 methods with dispersion span 0.07 eV, or 12% of r²SCAN+rVV10's value."}, {"quantity": "energy of the highest saddle, from the reactants apart", "eV": {"r²SCAN+rVV10": -1.03, "optB88-vdW": -0.76, "rev-vdW-DF2": -0.35, "RPBE": 3.08}, "agreement": "The slab's 3 methods with dispersion agree on the sign, and span 0.68 eV, or 66% of r²SCAN+rVV10's value. RPBE, without dispersion, has the opposite sign to r²SCAN+rVV10."}, {"quantity": "reaction energy with all the products on the surface, from the reactants apart", "eV": {"r²SCAN+rVV10": -1.97, "optB88-vdW": -1.66, "rev-vdW-DF2": -1.26, "RPBE": 1.76}, "agreement": "The slab's 3 methods with dispersion agree on the sign, and span 0.71 eV, or 36% of r²SCAN+rVV10's value. RPBE, without dispersion, has the opposite sign to r²SCAN+rVV10."}], "states": [{"state": "the path's start", "is": "a minimum", "energy_eV": -1.55, "lengths_Å": {"Hf109–O114": 2.13, "Hf109–Cu89": 3.4, "O114–Cu89": 2.07}, "bonded_neighbours_Å": {"Cu89": "O114 2.07, 9 Cu at 2.51 to 2.67", "Hf109": "O128 1.92, O156 1.92, O114 2.13, O142 2.13, Cu94 2.68", "O114": "C111 1.45, Cu89 2.07, Hf109 2.13"}, "bader_charges_e": {"Cu89": 0.22, "Hf109": 2.54, "O114": -1.2, "sum over the atoms from the gas": -0.12}, "work_function_eV": 3.75, "dipole_e_Å": 0.99, "other_bonds_since_the_reactants": "Cu83–O142 and Cu94–Hf109 formed"}, {"state": "the saddle", "is": "a saddle", "energy_eV": -1.03, "lengths_Å": {"Hf109–O114": 3.09, "Hf109–Cu89": 4.07, "O114–Cu89": 2.03}, "imaginary_wavenumber_per_cm": 57, "bonded_neighbours_Å": {"Cu89": "O114 2.03, 9 Cu at 2.52 to 2.62", "Hf109": "O156 1.91, O128 1.92, O142 1.93, Cu94 2.71, Cu83 3.01, Cu82 3.18", "O114": "C111 1.45, Cu89 2.03, Cu99 2.10"}, "bader_charges_e": {"Cu89": 0.21, "Hf109": 2.44, "O114": -1.13, "sum over the atoms from the gas": -0.15}, "work_function_eV": 3.73, "dipole_e_Å": 1.0, "other_bonds_since_the_reactants": "Cu82–Hf109, Cu83–Hf109, Cu94–Hf109 and Cu99–O114 formed"}, {"state": "the path's end", "is": "a minimum", "energy_eV": -1.83, "lengths_Å": {"Hf109–O114": 5.45, "Hf109–Cu89": 5.54, "O114–Cu89": 2.0}, "bonded_neighbours_Å": {"Cu89": "O114 2.00, 9 Cu at 2.46 to 2.69", "Hf109": "O142 1.89, O128 1.91, O156 1.91, Cu83 2.65, Cu98 3.22, Cu103 3.30", "O114": "C111 1.45, Cu99 1.99, Cu108 2.00, Cu89 2.00"}, "bader_charges_e": {"Cu89": 0.19, "Hf109": 2.42, "O114": -1.14, "sum over the atoms from the gas": -0.12}, "work_function_eV": 3.73, "dipole_e_Å": 1.0, "other_bonds_since_the_reactants": "Cu83–Hf109, Cu98–Hf109, Cu99–O114, Cu103–Hf109 and Cu108–O114 formed"}, {"state": "the settled product", "bonded_neighbours_Å": {"Cu89": "O114 2.01, 9 Cu at 2.46 to 2.69", "Hf109": "O128 1.90, O142 1.91, O156 1.91, Cu83 2.65, Cu103 3.16, Cu86 3.18", "O114": "C111 1.45, Cu107 1.99, Cu88 2.01, Cu89 2.01"}, "bader_charges_e": {"Cu89": 0.19, "Hf109": 2.42, "O114": -1.14}, "work_function_eV": 3.71, "dipole_e_Å": 1.01}], "vibrations_at_its_top": {"method": "r²SCAN+rVV10, harmonic, with imaginary wavenumbers written as negative", "moving_atoms": "C16H36HfO4", "zero_point_energy_less_the_reactants_eV": -0.06, "wavenumbers_per_cm": [3162, 3126, 3122, 3114, 3114, 3110, 3108, 3107, 3106, 3104, 3103, 3102, 3100, 3100, 3098, 3086, 3078, 3074, 3070, 3066, 3059, 3053, 3044, 3034, 3030, 3024, 3023, 3022, 2996, 2991, 2983, 2976, 2942, 2930, 2897, 2888, 1504, 1499, 1496, 1491, 1487, 1484, 1483, 1480, 1477, 1475, 1470, 1467, 1466, 1462, 1461, 1457, 1455, 1452, 1449, 1448, 1445, 1443, 1440, 1431, 1402, 1399, 1393, 1392, 1375, 1373, 1371, 1368, 1367, 1363, 1362, 1354, 1249, 1248, 1247, 1245, 1242, 1239, 1235, 1230, 1196, 1182, 1172, 1159, 1040, 1039, 1038, 1037, 1037, 1036, 1034, 1027, 1020, 998, 963, 949, 946, 938, 936, 911, 911, 909, 909, 908, 905, 904, 901, 863, 796, 794, 791, 750, 536, 528, 525, 488, 479, 478, 473, 469, 468, 462, 458, 454, 371, 369, 362, 359, 353, 348, 347, 341, 295, 291, 287, 275, 272, 266, 262, 260, 258, 254, 252, 228, 203, 198, 196, 190, 174, 169, 165, 154, 126, 108, 107, 101, 95, 86, 82, 78, 64, 60, 52, 52, 47, 46, 41, 30, 25, 18, -67]}, "positions_Å": {"the saddle": "Cu82 11.61 5.01 12.17; Cu83 11.64 2.50 12.20; Cu89 7.26 5.02 12.30; Cu94 9.49 3.72 12.06; Cu99 9.45 6.30 12.34; Hf109 10.25 3.57 14.65; C110 8.14 5.92 16.35; C111 7.60 6.49 15.04; C112 7.97 7.97 14.98; C113 6.08 6.34 15.03; O114 8.20 5.77 13.94; H115 7.67 6.42 17.20; H116 7.92 4.85 16.41; H117 9.21 6.04 16.41; H118 9.05 8.09 14.84; H119 7.67 8.49 15.89; H120 7.46 8.47 14.14; H121 5.64 6.88 14.18; H122 5.64 6.76 15.93; H123 5.80 5.29 14.94; C124 11.82 5.76 17.68; C125 12.06 5.87 16.18; C126 13.46 5.39 15.82; C127 11.86 7.31 15.71; O128 11.11 5.05 15.51; H129 11.93 4.73 18.01; H130 12.54 6.37 18.22; H131 10.82 6.10 17.94; H132 14.22 6.02 16.28; H133 13.61 4.36 16.16; H134 13.60 5.41 14.74; H135 11.96 7.37 14.62; H136 10.87 7.68 15.99; H137 12.61 7.97 16.15; C138 13.79 1.39 15.41; C139 12.29 1.27 15.66; C140 11.82 -0.13 15.32; C141 11.96 1.62 17.11; O142 11.61 2.21 14.82; H143 14.34 0.70 16.06; H144 14.03 1.12 14.37; H145 14.15 2.40 15.59; H146 12.14 -0.41 14.31; H147 10.73 -0.20 15.36; H148 12.24 -0.86 16.01; H149 12.45 0.92 17.79; H150 12.30 2.63 17.33; H151 10.88 1.57 17.26; C152 7.87 2.28 17.77; C153 7.80 2.01 16.27; C154 6.44 2.42 15.72; C155 8.05 0.53 15.98; O156 8.80 2.78 15.62; H157 7.12 1.69 18.30; H158 8.85 2.01 18.16; H159 7.69 3.33 17.99; H160 5.64 1.82 16.15; H161 6.42 2.28 14.63; H162 6.24 3.47 15.93; H163 7.24 -0.08 16.38; H164 8.98 0.20 16.44; H165 8.11 0.36 14.90", "the settled product": "Cu83 11.64 2.51 12.05; Cu86 13.79 1.26 12.18; Cu88 5.04 3.70 12.19; Cu89 7.36 5.03 12.19; Cu103 11.63 0.01 12.14; Cu107 5.04 6.38 12.17; Hf109 11.87 1.95 14.62; C110 6.40 3.78 15.39; C111 5.78 5.08 14.90; C112 6.59 6.29 15.35; C113 4.32 5.20 15.33; O114 5.80 5.05 13.45; H115 6.43 3.75 16.48; H116 5.82 2.93 15.03; H117 7.42 3.69 15.00; H118 7.62 6.21 14.98; H119 6.61 6.36 16.44; H120 6.15 7.21 14.95; H121 3.89 6.13 14.96; H122 4.24 5.19 16.42; H123 3.74 4.37 14.93; C124 11.96 4.45 17.69; C125 11.70 4.81 16.23; C126 12.63 5.93 15.77; C127 10.24 5.18 16.01; O128 11.98 3.66 15.44; H129 13.01 4.17 17.82; H130 11.74 5.30 18.34; H131 11.33 3.61 17.99; H132 13.67 5.62 15.86; H133 12.43 6.17 14.71; H134 12.47 6.83 16.36; H135 10.06 5.38 14.95; H136 9.59 4.36 16.31; H137 9.97 6.08 16.58; C138 15.48 1.92 15.89; C139 14.52 0.75 16.08; C140 15.17 -0.56 15.65; C141 14.03 0.67 17.52; O142 13.38 0.96 15.25; H143 16.36 1.81 16.52; H144 15.80 1.97 14.84; H145 14.98 2.86 16.14; H146 15.50 -0.50 14.61; H147 14.46 -1.39 15.73; H148 16.04 -0.78 16.27; H149 14.87 0.51 18.21; H150 13.53 1.60 17.80; H151 13.33 -0.16 17.64; C152 9.69 0.67 17.55; C153 9.56 0.19 16.11; C154 8.10 0.23 15.66; C155 10.14 -1.21 15.94; O156 10.30 1.09 15.29; H157 9.12 0.03 18.23; H158 10.74 0.67 17.86; H159 9.31 1.69 17.64; H160 7.71 1.25 15.73; H161 7.49 -0.43 16.27; H162 8.02 -0.09 14.62; H163 9.61 -1.93 16.56; H164 11.20 -1.21 16.21; H165 10.06 -1.52 14.89"}, "notes_on_the_results": {"doubts": ["In the saddle the molecule comes within 2.8 Å of its periodic image, so the values are those of a crowded layer."]}}, {"sort": "scission of one of its C–H bonds", "equation": "Hf(OtBu)₄ → C₁₆H₃₅HfO₄* + H*, by C–H scission", "reacting_bonds": {"where_the_path's_search_began": "at a C bonded to one C and three H, over one Cu atom", "bonds_to_break": ["C154–H161"], "pairs_that_the_search_drew_together": ["H161–Cu97", "C154–Cu97"]}, "outcome": "One saddle was found on the path. The product has a lower form, which a learned potential found and DFT relaxed, and the way to it wasn't calculated. The reaction energy is that form's.", "values": [{"quantity": "barrier, from the bound molecule to the highest saddle", "eV": {"r²SCAN+rVV10": 1.27, "optB88-vdW": 1.44, "rev-vdW-DF2": 1.34, "RPBE": 1.53}, "agreement": "The slab's 3 methods with dispersion span 0.17 eV, or 13% of r²SCAN+rVV10's value."}, {"quantity": "energy of the highest saddle, from the reactants apart", "eV": {"r²SCAN+rVV10": -0.35, "optB88-vdW": 0.15, "rev-vdW-DF2": 0.47, "RPBE": 4.22}, "agreement": "The slab's 3 methods with dispersion disagree on the sign, and span 0.82 eV, or 234% of r²SCAN+rVV10's value. RPBE, without dispersion, has the opposite sign to r²SCAN+rVV10."}, {"quantity": "reaction energy with all the products on the surface, from the reactants apart", "eV": {"r²SCAN+rVV10": -1.03, "optB88-vdW": -0.4, "rev-vdW-DF2": -0.09, "RPBE": 3.75}, "agreement": "The slab's 3 methods with dispersion agree on the sign, and span 0.94 eV, or 91% of r²SCAN+rVV10's value. RPBE, without dispersion, has the opposite sign to r²SCAN+rVV10."}], "states": [{"state": "the saddle", "is": "a saddle", "energy_eV": -0.35, "lengths_Å": {"C154–H161": 1.75, "H161–Cu97": 1.6, "C154–Cu97": 2.13}, "imaginary_wavenumber_per_cm": 904, "bonded_neighbours_Å": {"Cu97": "H161 1.60, C154 2.13, 9 Cu at 2.53 to 2.60", "C154": "H160 1.09, H162 1.09, C153 1.52, Cu97 2.13", "H161": "Cu97 1.60, Cu101 1.84"}, "bader_charges_e": {"Cu97": 0.17, "C154": -0.18, "H161": -0.12, "sum over the atoms from the gas": -0.34}, "work_function_eV": 3.74, "dipole_e_Å": 0.99, "other_bonds_since_the_reactants": "Cu82–Hf109, Cu82–O128, Cu83–Hf109, Cu94–Hf109, Cu98–Hf109, Cu98–O156 and Cu101–H161 formed"}, {"state": "the settled product", "bonded_neighbours_Å": {"Cu97": "C154 2.04, 9 Cu at 2.47 to 2.62", "C154": "H160 1.10, H162 1.11, C153 1.53, Cu97 2.04", "H161": "Cu105 1.70, Cu101 1.71, Cu104 1.75"}, "bader_charges_e": {"Cu97": 0.12, "C154": -0.28, "H161": -0.31}, "work_function_eV": 3.85, "dipole_e_Å": 0.89}]}], "rates": {"about": "Rates are by transition-state theory, from each named method's energies on r²SCAN+rVV10's structures, with a value for each temperature. The spread is the range of the methods' logarithms. rev-vdW-DF2 and optB88-vdW are close kin, so their agreement shows little. Gases are ideal, with their translation, rigid rotation, symmetry number and spin. Calculated vibrations are r²SCAN+rVV10's harmonic ones, of the whole molecule and of the surface's light atoms that it engages. A small imaginary one counts as real, and any under 50 cm⁻¹ is raised to that. Every site is taken to cover 0.2 nm², to match the calculated one, to ignore its neighbours and to trap each molecule that strikes it while it's empty. Desorption follows from that by detailed balance. “At once” marks a constant over kT/h, about 10¹³ s⁻¹, where this theory fails and no spread is given. A reaction's rate is how fast an unreacted site is converted for good, if that were its only reaction. A product can fall back until its by-product leaves, or until a further step uses it up, which is assumed to take a second. Only the time that a site spends unreacted is counted, so a rate can exceed that step's. An H atom that splits off an arriving molecule on a metal is assumed not to return. The rate includes the wait for a molecule, so it can't exceed the collisions, and methods that all reach that limit may still differ on the barrier. Tunnelling, other conformers and a weakly bound molecule's free gliding are left out, so the spread isn't the whole error. These are single steps on an ideal face, and not rates of growth.", "celsius": [150, 250, 350, 450], "gas_pressure_Pa": 10, "log10_collisions_with_a_site_per_second": [4.1, 4.0, 4.0, 4.0], "the_whole_molecule": {"vibrations": "calculated", "entropy_of_adsorption_J_per_mol_K_at_250_C_and_1_bar": -271, "desorption": {"log10_prefactor_per_second_at_250_C": 22.0, "arrhenius_activation_energy_eV_at_250_C": {"r²SCAN+rVV10": 1.61, "optB88-vdW": 1.28}, "log10_rate_constant_per_second": {"r²SCAN+rVV10": [2.8, 6.5, 8.9, 10.7], "rev-vdW-DF2": [11.7, "at once", "at once", "at once"], "optB88-vdW": [6.7, 9.7, 11.6, 13.0], "spread": [8.9, null, null, null]}}, "log10_share_of_sites_taken_if_it_did_not_react": {"r²SCAN+rVV10": [0.0, -2.4, -4.9, -6.7], "rev-vdW-DF2": [-7.6, -9.7, -11.0, -12.0], "optB88-vdW": [-2.7, -5.6, -7.6, -9.0], "spread": [7.6, 7.3, 6.1, 5.3]}}, "reactions": [{"equation": "Hf(OtBu)₄ → Hf(OtBu)₃* + OtBu*", "note": "By r²SCAN+rVV10 at 250 °C its product mostly falls back, so its rate rests on the assumed further step, and would be higher if that is quicker, as when its parts move apart on the metal or one of them desorbs.", "vibrations": "calculated", "over_its_transition_state_from_the_bound_molecule": {"log10_prefactor_per_second_at_250_C": 13.8, "arrhenius_activation_energy_eV_at_250_C": {"r²SCAN+rVV10": 0.58, "rev-vdW-DF2": 0.52, "optB88-vdW": 0.53}, "log10_rate_constant_per_second": {"r²SCAN+rVV10": [6.8, 8.2, 9.1, 9.7], "rev-vdW-DF2": [7.6, 8.8, 9.6, 10.2], "optB88-vdW": [7.5, 8.7, 9.5, 10.1], "spread": [0.8, 0.6, 0.5, 0.5]}}, "log10_reverse_rate_constant_per_second": {"r²SCAN+rVV10": [0.6, 2.7, 4.1, 5.1], "rev-vdW-DF2": [0.9, 2.9, 4.3, 5.3], "optB88-vdW": [1.1, 3.1, 4.4, 5.4], "spread": [0.5, 0.4, 0.3, 0.3]}, "log10_rate_of_first_reaching_its_product_per_site_per_second": {"r²SCAN+rVV10": [4.1, 4.0, 3.8, 3.0], "rev-vdW-DF2": [0.0, -0.9, -1.4, -1.8], "optB88-vdW": [4.0, 3.0, 1.9, 1.1], "spread": [4.1, 4.9, 5.2, 4.8]}, "log10_rate_per_site_per_second_if_it_were_the_only_reaction": {"r²SCAN+rVV10": [4.1, 3.0, 0.1, -2.1], "rev-vdW-DF2": [-1.0, -3.8, -5.7, -7.1], "optB88-vdW": [3.6, 0.0, -2.5, -4.3], "spread": [5.1, 6.8, 5.8, 5.0]}}, {"equation": "Hf(OtBu)₄ → C₁₆H₃₅HfO₄* + H*, by C–H scission", "note": "By r²SCAN+rVV10 at 150 °C its H could return within a second, so its rate holds only if that H is carried off.", "vibrations": "calculated", "over_its_transition_state_from_the_bound_molecule": {"log10_prefactor_per_second_at_250_C": 12.7, "arrhenius_activation_energy_eV_at_250_C": {"r²SCAN+rVV10": 1.12, "rev-vdW-DF2": 1.18, "optB88-vdW": 1.28}, "log10_rate_constant_per_second": {"r²SCAN+rVV10": [-0.6, 1.9, 3.7, 4.9], "rev-vdW-DF2": [-1.4, 1.3, 3.2, 4.5], "optB88-vdW": [-2.6, 0.3, 2.3, 3.8], "spread": [2.0, 1.6, 1.4, 1.1]}}, "log10_reverse_rate_constant_per_second": {"r²SCAN+rVV10": [5.1, 6.6, 7.7, 8.4], "rev-vdW-DF2": [6.6, 7.9, 8.7, 9.3], "optB88-vdW": [6.6, 7.9, 8.7, 9.3], "spread": [1.5, 1.3, 1.0, 0.9]}, "log10_chance_that_a_colliding_molecule_reacts_before_it_leaves": {"r²SCAN+rVV10": [-3.4, -4.5, -5.3, -5.8], "rev-vdW-DF2": [-13.1, -12.4, -11.8, -11.4], "optB88-vdW": [-9.3, -9.3, -9.3, -9.2], "spread": [9.7, 7.9, 6.5, 5.6]}, "log10_rate_per_site_per_second_if_it_were_the_only_reaction": {"r²SCAN+rVV10": [-0.6, -0.5, -1.3, -1.8], "rev-vdW-DF2": [-9.0, -8.3, -7.8, -7.5], "optB88-vdW": [-5.2, -5.3, -5.3, -5.3], "spread": [8.4, 7.8, 6.5, 5.7]}}]}, "run_times": ["placing of the adsorbate's starts, by geometry alone: 16 s on 4 vCPUs (Intel Xeon).", "relaxations with a learned potential, and not DFT, 2 runs (165 atoms): 1 to 66 s each on one shared H100.", "anneals by molecular dynamics, and relaxations with a learned potential, and not DFT, 3 runs (165 atoms): 37 to 74 s each on one shared H100.", "search for poses with the learned potential PET-MAD-S 1.6.0 and D3 (165 atoms): 3,129 s on 16 vCPUs (AMD EPYC).", "r²SCAN+rVV10 relaxation, with the learned potential PET-MAD choosing the steps, 9 runs (108 to 165 atoms): 88 to 1,172 s each on 32 vCPUs (AMD EPYC).", "r²SCAN+rVV10 single point, with a search for lower electronic states, 9 runs (108 to 165 atoms): 611 to 1,623 s each on 32 vCPUs (AMD EPYC, Intel Xeon).", "r²SCAN+rVV10 relaxation of a molecule in the DFT code, with the learned potential PET-MAD choosing the steps (57 atoms): 172 s on 16 vCPUs (AMD EPYC).", "r²SCAN+rVV10 single point of a molecule in the DFT code, with a search for lower electronic states (57 atoms): 72 s on 16 vCPUs (AMD EPYC).", "search for the step's paths with the learned potential PET-MAD and D3(BJ), 2 runs (165 atoms): 4,856 to 5,702 s each on 16 vCPUs (Intel Xeon).", "r²SCAN+rVV10 search for saddles and their ends in the DFT code, with the learned potential PET-MAD choosing the steps, 2 runs (165 atoms): 3,239 to 9,183 s each on 32 vCPUs (AMD EPYC).", "a run of the DFT code that needed more memory, 9 runs (165 atoms): 545 to 1,593 s each on 32 vCPUs (AMD EPYC).", "rev-vdW-DF2 single point, with a search for lower electronic states, 2 runs (165 atoms): 729 to 824 s each on 60 vCPUs (Intel Xeon).", "optB88-vdW single point, with a search for lower electronic states, 3 runs (165 atoms): 729 to 910 s each on 60 vCPUs (Intel Xeon).", "RPBE single point, with a search for lower electronic states, 4 runs (108 to 165 atoms): 303 to 1,337 s each on 32 vCPUs (AMD EPYC).", "rev-vdW-DF2 single point of a molecule in the DFT code, with a search for lower electronic states (57 atoms): 38 s on 16 vCPUs (AMD EPYC).", "optB88-vdW single point of a molecule in the DFT code, with a search for lower electronic states (57 atoms): 37 s on 16 vCPUs (AMD EPYC).", "RPBE single point of a molecule in the DFT code, with a search for lower electronic states (57 atoms): 27 s on 16 vCPUs (AMD EPYC).", "rev-vdW-DF2 single point, with a search for lower electronic states, 2 runs (108 to 165 atoms): 302 to 1,001 s each on 32 vCPUs (AMD EPYC).", "optB88-vdW single point, with a search for lower electronic states (108 atoms): 625 s on 32 vCPUs (Intel Xeon).", "rev-vdW-DF2 single points on 3 structures in the DFT code, with a search for lower electronic states (165 atoms): 2,208 s on 60 vCPUs (Intel Xeon).", "optB88-vdW single points on 3 structures in the DFT code, with a search for lower electronic states, 2 runs (165 atoms): 2,246 to 2,557 s each on 60 vCPUs (Intel Xeon).", "RPBE single points on 3 structures in the DFT code, with a search for lower electronic states, 2 runs (165 atoms): 2,663 to 3,266 s each on 32 vCPUs (AMD EPYC).", "r²SCAN+rVV10 single point, with a search for lower electronic states (165 atoms): 1,308 s on 60 vCPUs (Intel Xeon).", "rev-vdW-DF2 single points on 3 structures in the DFT code, with a search for lower electronic states (165 atoms): 2,358 s on 32 vCPUs (AMD EPYC).", "r²SCAN+rVV10 force constants by finite differences in the DFT code, 26 runs (108 to 165 atoms): 319 to 16,747 s each on 32 vCPUs (AMD EPYC, Intel Xeon).", "r²SCAN+rVV10 force constants by finite differences in the DFT code, 2 runs (57 atoms): 1,674 to 1,790 s each on 16 vCPUs (AMD EPYC)."]}